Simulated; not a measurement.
{"capacitor": "A film of polar (Pca2₁) Hf₀.₅Zr₀.₅O₂ (001), 8 cation planes thick, at the polar bulk's lattice, between RuAl(110) electrodes, with 1/2 N added for each outermost cation at the top face", "model": "It's a periodic stack at 0 K, which starts as one domain with abrupt, coherent interfaces, though the search may move their outermost anions. One slab of the electrode joins the film's top to the next image's bottom, which shorts the capacitor. The cell's area is 79.2 Å², each plane has 6 of the film's cations, and the electrodes are strained onto it. The alloy is one ordered arrangement, with the same composition in every layer, so its gap can differ from a random alloy's. Unless a change is named, the film starts stoichiometric, with each face ending in half of a plane of O, one for each outermost cation. Polarisation is counted from the cubic fluorite's, with every O kept between its two planes of cations.", "method": "Plane-wave PAW DFT in VASP 6.6.1 at 520 eV, with 2 irreducible k-points, Gaussian smearing of 0.15 eV and no spin. For each face the learned potential PET-MAD proposed structures, from a basin-hopping search of the registry and the outermost atoms' places, at one orientation of the electrode. Where it found several low ones, they were ranked by three DFT steps each, in a film of 6 cation planes whose middle was held as in the bulk. The whole stack's atoms and its third cell vector were then relaxed in r²SCAN+rVV10, with PET-MAD proposing the steps. Every other method is a single point on that structure. A barrier is the distance from the Fermi level to the film's band edge, extrapolated to its outermost cations along the straight line of the electrostatic potential at its middle's atoms, whose slope is the field. In a polar (001) fluorite that line is fitted with a tail from each face, which falls to 31% a plane, so its field is the one that the middle would have without the faces' distortions. r²SCAN+rVV10's edges are those of a crystal that repeats the film's middle, on a Γ-centred mesh and without spin–orbit coupling. Each other method's edges are those, moved by its difference from r²SCAN+rVV10 in the bulk. r²SCAN+rVV10, PBEsol, LDA and RPBE, whose gaps are too small, are each self-consistent in the whole stack, as is TASK, whose gap is wider. The values with HSE06's edges keep r²SCAN+rVV10's potential and Fermi level in the stack. The polarisation is the Berry phase of the crystal that repeats the middle, and the displacement field adds the electrons' response to the film's field, by PBEsol's optical permittivity. A layer's offset is null where it lacks a fifth or more of the bulk's anions. A contact is a pair within 1.2 times the sum of its covalent radii, and isn't a bond where anions lie between two metals.", "known_errors": "These ideal interfaces miss our marks against measured ones, which are rough, oxidised and full of defects. Our 52 barriers with HSE06's edges are a mean of 0.6 eV (28%) off, counting three that we couldn't calculate as wholly wrong, and their changes between electrodes 0.47 eV (94%), with 71% of signs right. In GaN the Fermi level always came out too near the valence band, by up to 1.2 eV. In our own tests, HSE06 in the whole stack differed from its edges alone by a mean of 0.15 eV, and by up to 0.7 (25%). An electrode twice as thick moved two stacks' barriers by up to 0.07 eV (3%), and Quantum ESPRESSO matched VASP's PBEsol barriers to a mean of 0.01 eV (under 1%). The barriers' changes on switching also miss our mark. Eight are a mean of 0.7 eV (130%) from measured ones, which is worse than guessing no change. SrRuO₃'s screening length on BaTiO₃ is 2.1 and 3.4 times two measured ones. An electrode twice as thick moved two stacks' changes by 0.05 eV (14 and 10%). The four built-in voltages that we checked against measurements were a mean of 1.3 V (about 190%) off, and two had the wrong sign. These energies have no measured values to be checked against. Faces of nearly the same energy can have very different barriers, and the search can miss a lower one. Between HfO₂, Hf₀.₅Zr₀.₅O₂ and ZrO₂ on one electrode, beyond the usual shift between those films, 30% of the barriers differed by over 0.25 eV (14% of their mean), and the worst by 2.5 eV, which can reverse the change on switching. So such a difference may come from the face that was found, and not from the film or electrode.", "numerical_checks": {"polarised_upwards": "The relaxation took 6 DFT points, and left a largest force of 0.018 eV/Å. With the faces' tails fitted, r²SCAN+rVV10's voltage across the film, as the top's barrier less the bottom's, is -0.22 V, where a plain line gives -0.37. A single point with spin ended with moments of up to 0.38 µB, on Ru, and an energy 0.012 eV a cell lower. A finer k-mesh moves PBEsol's barriers by up to 0.040 eV (1.0% of its gap), and the voltage across the film from -0.156 to -0.178 V (by 14%). Spin moves r²SCAN+rVV10's barriers by up to 0.000 eV (0.0% of its gap), and the voltage across the film from -0.224 to -0.224 V (by 0%).", "polarised_downwards": "The relaxation took 13 DFT points, and left a largest force of 0.023 eV/Å. With the faces' tails fitted, r²SCAN+rVV10's voltage across the film, as the top's barrier less the bottom's, is 0.07 V, where a plain line gives 0.25. A single point with spin ended with moments of up to 0.21 µB, on Ru, and an energy 0.009 eV a cell lower. A finer k-mesh moves PBEsol's barriers by up to 0.010 eV (0.2% of its gap), and the voltage across the film from 0.068 to 0.063 V (by 7%). Spin moves r²SCAN+rVV10's barriers by up to 0.002 eV (0.0% of its gap), and the voltage across the film from 0.073 to 0.076 V (by 4%)."}, "the_film's_bulk": {"lattice": "stress-free", "atoms_in_its_cell": 12, "that_cell's_r²SCAN+rVV10_edges_A": [5.245, 5.035, 5.057], "angles_deg": [90.0, 90.0, 90.0], "gaps_eV": {"r²SCAN+rVV10": 4.59, "PBEsol": 4.03, "LDA": 3.97, "RPBE": 4.14, "TASK": 5.33, "HSE06": 5.75}, "the_polar_phase's_r²SCAN+rVV10_polarisation_across_the_film_uC_per_cm2": 54.7, "its_PBEsol_optical_permittivity": 5.22}, "the_electrodes": {"crystal": "CsCl-type RuAl", "face": "RuAl(110)", "r²SCAN+rVV10_bulk_a_b_c_A": [2.981, 2.981, 2.981], "principal_strains_to_fit_the_film_percent": [3.4, 1.6], "atomic_planes": 5, "atoms_in_its_first_plane": {"Al": 6, "Ru": 6}}, "on_switching": {"about": "Each polarity has its own lowest interfaces, so these include any change in their bonding or registry, which a real electrode may not follow. The effective screening length is ε₀ times the barrier's change over the displacement field's, and is negative where that bonding outweighs the imperfect screening.", "the_bottom_electrode": {"electron_barrier_with_the_polarisation_pointing_away_less_towards_it_eV": {"r²SCAN+rVV10": -0.07, "PBEsol": -0.06, "LDA": -0.07, "RPBE": -0.09, "TASK": -0.08, "the_methods_agree_in_sign": "yes", "PBEsol_on_a_finer_k-mesh": -0.09, "r²SCAN+rVV10_with_spin": -0.07}, "r²SCAN+rVV10_effective_screening_length_A": -0.006}, "the_top_electrode": {"electron_barrier_with_the_polarisation_pointing_away_less_towards_it_eV": {"r²SCAN+rVV10": 0.37, "PBEsol": 0.28, "LDA": 0.32, "RPBE": 0.32, "TASK": 0.4, "the_methods_agree_in_sign": "yes", "PBEsol_on_a_finer_k-mesh": 0.33, "r²SCAN+rVV10_with_spin": 0.37}, "r²SCAN+rVV10_effective_screening_length_A": 0.031}, "built-in_voltage_as_the_top's_electron_barrier_less_the_bottom's_interpolated_to_no_displacement_field_V": {"r²SCAN+rVV10": -0.08, "PBEsol": -0.05, "LDA": -0.05, "RPBE": -0.07, "TASK": -0.09, "the_methods_agree_in_sign": "too close to tell"}, "mean_of_the_two_electron_barriers_upwards_less_downwards_eV": {"r²SCAN+rVV10": -0.22, "PBEsol": -0.17, "LDA": -0.2, "RPBE": -0.21, "TASK": -0.24, "the_methods_agree_in_sign": "yes"}, "energy_polarised_upwards_less_downwards_J_per_m2": {"r²SCAN+rVV10": -0.25, "PBEsol": -0.33, "LDA": -0.33, "RPBE": -0.33, "the_methods_agree_in_sign": "yes", "PBEsol_on_a_finer_k-mesh": -0.32, "r²SCAN+rVV10_with_spin": -0.25}, "r²SCAN+rVV10_voltage_on_the_top_electrode_that_would_make_both_equally_stable_to_first_order_V": 0.24}, "what_the_change_does": {"about": "These are against the same capacitor with no change. The changed face was searched afresh, so they include any change in its reconstruction or registry, which can outweigh a small change's own effect. The N comes from N₂ at 0 K, with no zero-point energy or correction of the molecule's binding.", "without_the_change": "It stays polar, with 100% of the bulk's polarisation across its middle.", "polarised_upwards": {"outcome": "It stays polar, with 96% of the bulk's polarisation across its middle.", "shift_of_the_top's_electron_barrier_eV": {"r²SCAN+rVV10": -0.29, "PBEsol": -0.21, "LDA": -0.24, "RPBE": -0.27, "TASK": -0.33, "the_methods_agree_in_sign": "yes"}, "energy_of_the_change_eV_for_each_atom_added": {"r²SCAN+rVV10": -1.42, "PBEsol": -1.37, "LDA": -1.75, "RPBE": -0.79, "the_methods_agree_in_sign": "yes", "PBEsol_on_a_finer_k-mesh": -1.38, "r²SCAN+rVV10_with_spin": -1.42}}, "polarised_downwards": {"outcome": "It stays polar, with 98% of the bulk's polarisation across its middle.", "shift_of_the_top's_electron_barrier_eV": {"r²SCAN+rVV10": 0.12, "PBEsol": 0.13, "LDA": 0.13, "RPBE": 0.11, "TASK": 0.12, "the_methods_agree_in_sign": "yes"}, "energy_of_the_change_eV_for_each_atom_added": {"r²SCAN+rVV10": -1.01, "PBEsol": -0.83, "LDA": -1.2, "RPBE": -0.25, "the_methods_agree_in_sign": "yes", "PBEsol_on_a_finer_k-mesh": -0.85, "r²SCAN+rVV10_with_spin": -1.01}}}, "polarised_upwards": {"outcome": "It stays polar, with 96% of the bulk's polarisation across its middle.", "between_the_outermost_cation_planes_A": 17.63, "barriers_at_the_bottom_and_top_eV": {"HSE06's edges on r²SCAN+rVV10's line-up": {"for_electrons": [2.04, 1.81], "for_holes": [3.74, 3.97]}, "r²SCAN+rVV10": {"for_electrons": [1.61, 1.39], "for_holes": [3.01, 3.23]}, "PBEsol": {"for_electrons": [1.39, 1.23], "for_holes": [2.66, 2.82]}, "LDA": {"for_electrons": [1.31, 1.14], "for_holes": [2.69, 2.86]}, "RPBE": {"for_electrons": [1.42, 1.24], "for_holes": [2.75, 2.93]}, "TASK": {"for_electrons": [1.95, 1.7], "for_holes": [3.4, 3.65]}, "PBEsol_on_a_finer_k-mesh": {"for_electrons": [1.37, 1.19], "for_holes": [2.68, 2.86]}, "r²SCAN+rVV10_with_spin": {"for_electrons": [1.61, 1.39], "for_holes": [3.01, 3.23]}}, "upward_field_in_the_film_MV_per_cm": {"r²SCAN+rVV10": -1.3, "PBEsol": -0.9, "LDA": -1.0, "RPBE": -1.0, "TASK": -1.4}, "r²SCAN+rVV10_in_the_middle": {"upward_polarisation_of_its_structure_at_no_field_uC_per_cm2": 52.3, "upward_displacement_field_uC_per_cm2": 51.7, "strain_across_the_film_percent": 0.0}, "r²SCAN+rVV10_cation_planes_from_the_bottom": {"height_A": [0.0, 2.5, 5.04, 7.57, 10.1, 12.62, 15.16, 17.63], "cations'_offset_above_their_layer's_anions_A": [null, 0.27, 0.28, 0.28, 0.28, 0.28, 0.28, null], "that_offset_in_the_bulk_A": [0.29, 0.29, 0.29, 0.29, 0.29, 0.29, 0.29, 0.29], "states_at_the_Fermi_level_per_eV_and_cation": [0.069, 0.0038, 0.00029, 2.4e-05, 2.5e-05, 0.00029, 0.0039, 0.067], "cations'_mean_Bader_charge_e": [2.49, 2.67, 2.67, 2.67, 2.67, 2.67, 2.66, 2.46]}, "r²SCAN+rVV10_interfaces": {"bottom": {"outermost_cations_to_the_electrode's_first_plane_A": 2.71, "that_plane's_buckling_A": 0.27, "outermost_non-metals'_heights_beyond_those_cations_A": {"O": [1.16, 1.18, 1.19, 1.39, 1.4, 1.55]}, "contacts_from_the_film_to_the_electrode": [{"pair": "O–Al", "per_nm2": 7.6, "shortest_and_mean_A": [1.82, 1.86]}, {"pair": "O–Ru", "per_nm2": 11.4, "shortest_and_mean_A": [2.13, 2.22]}, {"pair": "Zr–Ru", "per_nm2": 6.3, "shortest_and_mean_A": [2.7, 3.24]}, {"pair": "Hf–Ru", "per_nm2": 6.3, "shortest_and_mean_A": [2.75, 3.3]}, {"pair": "Zr–Al", "per_nm2": 2.5, "shortest_and_mean_A": [2.96, 2.98]}, {"pair": "Hf–Al", "per_nm2": 5.0, "shortest_and_mean_A": [3.08, 3.24]}], "Bader_charge_of_the_electrode's_nearer_half_e_per_nm2": 3.58, "outermost_non-metals'_mean_Bader_charges_e": {"O": -1.39}, "search": "PET-MAD relaxed 192 structures, and DFT tried 4. In J/m² over the chosen one they had 0.02, 0.00, 0.06, 0.20 in r²SCAN+rVV10, roughly, and -0.03, 0.00, 0.01, 0.13 on PET-MAD."}, "top": {"outermost_cations_to_the_electrode's_first_plane_A": 2.6, "that_plane's_buckling_A": 0.54, "outermost_non-metals'_heights_beyond_those_cations_A": {"N": [1.15, 1.4, 1.45], "O": [0.5, 0.52, 0.71, 0.91, 0.98, 1.41]}, "contacts_from_the_film_to_the_electrode": [{"pair": "O–Al", "per_nm2": 7.6, "shortest_and_mean_A": [1.81, 1.93]}, {"pair": "N–Al", "per_nm2": 3.8, "shortest_and_mean_A": [1.85, 1.92]}, {"pair": "N–Ru", "per_nm2": 7.6, "shortest_and_mean_A": [2.08, 2.13]}, {"pair": "O–Ru", "per_nm2": 5.0, "shortest_and_mean_A": [2.14, 2.22]}, {"pair": "Zr–Ru", "per_nm2": 6.3, "shortest_and_mean_A": [2.66, 3.09]}, {"pair": "Zr–Al", "per_nm2": 6.3, "shortest_and_mean_A": [2.78, 3.16]}, {"pair": "Hf–Al", "per_nm2": 5.0, "shortest_and_mean_A": [2.82, 3.09]}, {"pair": "Hf–Ru", "per_nm2": 5.0, "shortest_and_mean_A": [2.83, 3.11]}], "Bader_charge_of_the_electrode's_nearer_half_e_per_nm2": 6.42, "outermost_non-metals'_mean_Bader_charges_e": {"N": -1.6, "O": -1.39}, "search": "PET-MAD relaxed 192 structures, and DFT tried 4. In J/m² over the chosen one they had 0.00, 0.03, 0.04, 0.10 in r²SCAN+rVV10, roughly, and 0.00, 0.04, 0.06, 0.10 on PET-MAD."}}, "r²SCAN+rVV10_structure": {"formula": "O96Hf24Zr24N3Al30Ru30", "cell_A": [[5.245, 0.0, 0.0], [0.005, 15.105, 0.0], [-1.946, 4.111, 31.213]], "only_these_atoms_are_printed": "those from 0.7 Å inside the outermost cations' planes to 3.7 Å outside", "atoms_x_y_z_A": "Al 1.73 2.71 -2.90; Al 5.10 0.45 -2.89; Ru 0.66 5.27 -2.72; Ru 4.15 10.38 -2.71; Al 5.22 7.68 -2.70; Al 3.69 12.91 -2.70; Ru 2.53 7.95 -2.68; Al 1.50 10.40 -2.66; Ru 1.06 12.85 -2.66; Ru 4.31 2.91 -2.65; Al 3.25 5.39 -2.64; Ru 2.56 0.24 -2.63; O 0.81 14.78 -1.55; O 4.23 8.54 -1.40; O 0.91 3.44 -1.39; O 3.43 4.21 -1.19; O 1.58 9.27 -1.18; O 3.56 14.01 -1.16; Hf 5.16 4.96 -0.08; Zr 2.52 2.63 -0.05; Hf 5.14 9.96 -0.02; Zr 2.51 7.68 0.01; Zr 2.45 12.61 0.01; Hf 5.01 15.02 0.14; O 3.40 10.98 0.68; O 0.83 6.64 0.69; Hf 5.10 7.29 17.34; Zr 2.56 10.25 17.42; Hf 5.23 2.64 17.65; Hf 0.08 12.59 17.67; Zr 2.59 15.04 17.83; Zr 2.59 4.86 17.87; O 1.77 1.74 18.13; O 4.37 0.90 18.15; O 3.49 11.83 18.34; O 3.65 6.50 18.54; O 0.95 10.85 18.61; N 0.98 6.08 18.78; N 4.09 3.76 19.03; O 5.05 8.51 19.04; N 0.93 13.82 19.08; Al 0.94 9.55 20.00; Ru 0.66 4.34 20.02; Al 1.64 1.91 20.08; Al 4.94 6.86 20.12; Ru 2.31 6.89 20.16; Al 3.43 12.00 20.17; Ru 4.21 1.91 20.18; Al 4.92 14.59 20.27; Ru 0.77 12.15 20.41; Ru 2.42 14.42 20.41; Ru 3.45 9.20 20.42; Al 3.21 4.37 20.54"}}, "polarised_downwards": {"outcome": "It stays polar, with 98% of the bulk's polarisation across its middle.", "between_the_outermost_cation_planes_A": 17.56, "barriers_at_the_bottom_and_top_eV": {"HSE06's edges on r²SCAN+rVV10's line-up": {"for_electrons": [2.11, 2.18], "for_holes": [3.67, 3.6]}, "r²SCAN+rVV10": {"for_electrons": [1.68, 1.76], "for_holes": [2.93, 2.86]}, "PBEsol": {"for_electrons": [1.45, 1.51], "for_holes": [2.61, 2.54]}, "LDA": {"for_electrons": [1.38, 1.46], "for_holes": [2.62, 2.54]}, "RPBE": {"for_electrons": [1.51, 1.56], "for_holes": [2.65, 2.61]}, "TASK": {"for_electrons": [2.03, 2.1], "for_holes": [3.32, 3.25]}, "PBEsol_on_a_finer_k-mesh": {"for_electrons": [1.45, 1.52], "for_holes": [2.6, 2.53]}, "r²SCAN+rVV10_with_spin": {"for_electrons": [1.68, 1.76], "for_holes": [2.94, 2.86]}}, "upward_field_in_the_film_MV_per_cm": {"r²SCAN+rVV10": 0.4, "PBEsol": 0.4, "LDA": 0.4, "RPBE": 0.3, "TASK": 0.4}, "r²SCAN+rVV10_in_the_middle": {"upward_polarisation_of_its_structure_at_no_field_uC_per_cm2": -53.5, "upward_displacement_field_uC_per_cm2": -53.3, "strain_across_the_film_percent": -0.1}, "r²SCAN+rVV10_cation_planes_from_the_bottom": {"height_A": [0.0, 2.42, 4.95, 7.47, 10.0, 12.53, 15.06, 17.56], "cations'_offset_above_their_layer's_anions_A": [null, -0.3, -0.29, -0.29, -0.28, -0.28, -0.27, null], "that_offset_in_the_bulk_A": [-0.29, -0.29, -0.29, -0.29, -0.29, -0.29, -0.29, -0.29], "states_at_the_Fermi_level_per_eV_and_cation": [0.092, 0.0045, 0.00038, 3.2e-05, 1.6e-05, 0.0002, 0.0033, 0.048], "cations'_mean_Bader_charge_e": [2.34, 2.66, 2.67, 2.67, 2.67, 2.67, 2.67, 2.58]}, "r²SCAN+rVV10_interfaces": {"bottom": {"outermost_cations_to_the_electrode's_first_plane_A": 2.42, "that_plane's_buckling_A": 0.53, "outermost_non-metals'_heights_beyond_those_cations_A": {"O": [0.09, 0.16, 0.71, 0.73, 0.75, 0.91]}, "contacts_from_the_film_to_the_electrode": [{"pair": "O–Al", "per_nm2": 5.0, "shortest_and_mean_A": [1.83, 1.91]}, {"pair": "O–Ru", "per_nm2": 7.6, "shortest_and_mean_A": [2.16, 2.32]}, {"pair": "Zr–Ru", "per_nm2": 8.8, "shortest_and_mean_A": [2.49, 3.14]}, {"pair": "Hf–Ru", "per_nm2": 7.6, "shortest_and_mean_A": [2.59, 3.11]}, {"pair": "Zr–Al", "per_nm2": 6.3, "shortest_and_mean_A": [2.79, 3.05]}, {"pair": "Hf–Al", "per_nm2": 6.3, "shortest_and_mean_A": [2.81, 3.18]}], "the_film_is_reconstructed_here": "Its atoms under the outermost cations lie up to 0.7 Å from the bulk's sites.", "Bader_charge_of_the_electrode's_nearer_half_e_per_nm2": 0.25, "outermost_non-metals'_mean_Bader_charges_e": {"O": -1.38}, "search": "PET-MAD relaxed 192 structures, and DFT tried 4. In J/m² over the chosen one they had 0.00, 0.00, 0.08, 0.04 in r²SCAN+rVV10, roughly, and 0.00, 0.00, 0.03, 0.04 on PET-MAD."}, "top": {"outermost_cations_to_the_electrode's_first_plane_A": 2.83, "that_plane's_buckling_A": 0.63, "outermost_non-metals'_heights_beyond_those_cations_A": {"N": [1.55, 1.72, 1.75], "O": [1.22, 1.23, 1.25, 1.52, 1.71, 1.77]}, "contacts_from_the_film_to_the_electrode": [{"pair": "O–Al", "per_nm2": 10.1, "shortest_and_mean_A": [1.82, 1.87]}, {"pair": "N–Al", "per_nm2": 5.0, "shortest_and_mean_A": [1.88, 1.91]}, {"pair": "N–Ru", "per_nm2": 7.6, "shortest_and_mean_A": [2.02, 2.18]}, {"pair": "O–Ru", "per_nm2": 10.1, "shortest_and_mean_A": [2.08, 2.27]}, {"pair": "Zr–Al", "per_nm2": 5.0, "shortest_and_mean_A": [2.98, 3.24]}, {"pair": "Hf–Ru", "per_nm2": 6.3, "shortest_and_mean_A": [2.99, 3.39]}, {"pair": "Hf–Al", "per_nm2": 5.0, "shortest_and_mean_A": [3.05, 3.2]}, {"pair": "Zr–Ru", "per_nm2": 5.0, "shortest_and_mean_A": [3.1, 3.32]}], "Bader_charge_of_the_electrode's_nearer_half_e_per_nm2": 9.87, "outermost_non-metals'_mean_Bader_charges_e": {"N": -1.66, "O": -1.39}, "search": "PET-MAD relaxed 192 structures, and DFT tried 4. In J/m² over the chosen one they had 0.00, 0.03, 0.16, 0.09 in r²SCAN+rVV10, roughly, and 0.00, 0.10, 0.12, 0.15 on PET-MAD."}}, "r²SCAN+rVV10_structure": {"formula": "O96Hf24Zr24N3Al30Ru30", "cell_A": [[5.245, 0.0, 0.0], [0.005, 15.105, 0.0], [-0.448, -3.562, 31.107]], "only_these_atoms_are_printed": "those from 0.7 Å inside the outermost cations' planes to 3.7 Å outside", "atoms_x_y_z_A": "Al 2.27 5.59 -2.70; Al 0.48 3.04 -2.68; Ru 2.96 10.67 -2.63; Al 3.86 0.70 -2.58; Al 3.96 7.96 -2.55; Ru 4.95 12.94 -2.37; Ru 1.41 8.11 -2.35; Ru 3.08 3.17 -2.31; Al 0.32 10.52 -2.29; Al 2.27 13.21 -2.26; Ru 1.27 0.51 -2.21; Ru 4.92 5.52 -2.17; O 4.62 0.62 -0.91; O 3.32 8.16 -0.75; O 3.37 13.35 -0.73; O 0.61 9.32 -0.71; Zr 2.60 10.07 -0.24; O 3.10 3.05 -0.16; O 0.46 4.41 -0.09; Hf 5.13 7.43 -0.05; Zr 2.65 0.12 -0.02; Zr 2.45 4.96 0.01; Hf 5.04 2.47 0.10; Hf 5.22 12.79 0.19; O 4.47 13.48 16.88; O 1.85 14.11 16.88; O 4.49 3.41 16.95; Zr 2.71 7.55 17.48; Zr 2.68 2.42 17.49; Hf 0.13 5.14 17.54; Hf 0.16 0.05 17.56; Hf 0.11 10.17 17.62; Zr 2.76 12.43 17.68; O 1.77 10.89 18.78; O 1.67 6.32 18.79; O 1.62 1.10 18.81; O 0.53 8.67 19.08; N 4.40 11.45 19.11; O 3.07 8.62 19.27; N 4.25 0.30 19.28; N 4.45 5.75 19.31; O 2.65 3.34 19.33; Al 0.42 7.07 19.96; Al 1.83 9.61 20.17; Ru 2.69 14.62 20.30; Ru 0.83 12.07 20.31; Al 1.75 2.03 20.41; Ru 4.47 9.65 20.42; Al 3.57 4.44 20.45; Ru 4.42 1.94 20.48; Ru 2.97 6.88 20.49; Al 0.09 14.45 20.53; Al 3.45 12.16 20.56; Ru 0.81 4.44 20.59"}}, "run_times": ["r²SCAN+rVV10 relaxation of the film's bulk crystal in VASP (12 atoms): 974 s on 32 vCPUs (AMD EPYC).", "r²SCAN+rVV10, PBEsol, LDA, RPBE, TASK band edges of the film's bulk crystal in VASP (12 atoms): 110 s on 32 vCPUs (AMD EPYC).", "HSE06 band edges of the film's bulk crystal in VASP (12 atoms): 2,856 s on 32 vCPUs (AMD EPYC).", "r²SCAN+rVV10 Berry phases and PBEsol optical permittivity of the film's bulk crystal in VASP (12 atoms): 1,084 s on 32 vCPUs (AMD EPYC).", "r²SCAN+rVV10 relaxation of an electrode's bulk crystal in VASP (2 atoms): 301 s on 16 vCPUs (AMD EPYC).", "r²SCAN+rVV10 relaxation and single points of a molecule in VASP (2 atoms): 178 s on 16 vCPUs (AMD EPYC).", "search for an interface's structure with the learned potential PET-MAD, 4 runs (132 to 135 atoms): 642 to 844 s each on 32 vCPUs (AMD EPYC, Intel Xeon).", "first relaxation of a capacitor with the learned potential PET-MAD, 18 runs (168 to 207 atoms): 15 to 46 s each on 8 vCPUs (AMD EPYC, Intel Xeon).", "r²SCAN+rVV10 relaxation of a capacitor in VASP, with steps from PET-MAD, 19 runs (168 to 207 atoms): 1,489 to 5,950 s each on 32 vCPUs (AMD EPYC, Intel Xeon).", "r²SCAN+rVV10 single point of a capacitor in VASP, with Bader charges by critic2, 3 runs (204 to 207 atoms): 1,305 to 1,976 s each on 32 vCPUs (AMD EPYC, Intel Xeon).", "PBEsol, LDA, RPBE single points of a capacitor in VASP, 3 runs (204 to 207 atoms): 1,659 to 1,977 s each on 32 vCPUs (AMD EPYC).", "PBEsol single point of a capacitor in VASP, 3 runs (204 to 207 atoms): 1,155 to 1,769 s each on 32 vCPUs (AMD EPYC, Intel Xeon).", "r²SCAN+rVV10 single point of a capacitor with spin in VASP, 3 runs (204 to 207 atoms): 2,935 to 3,375 s each on 32 vCPUs (AMD EPYC, Intel Xeon).", "TASK single point of a capacitor in VASP, 3 runs (204 to 207 atoms): 1,253 to 1,861 s each on 32 vCPUs (AMD EPYC).", "r²SCAN+rVV10 band edges and Berry phase of a crystal that repeats the film's middle in VASP, 3 runs (12 atoms): 80 to 133 s each on 32 vCPUs (AMD EPYC)."]}